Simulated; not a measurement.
{"formula": "InAlSeS2", "space_group": "Cmc2_1", "property": "one free layer's structure and bands, and the energy to peel it off the crystal", "method": {"name": "r²SCAN+rVV10, with HSE06 for the gap that is marked so", "program": "dft", "known_error": "In our tests its exfoliation energies lay within the wide scatter of measurements for three crystals and 35% under the one measurement for a fourth, the gaps of 11 monolayers were on average a fifth narrower than tunnelling spectra give on a substrate (which itself narrows them), and the ionisation energies of three dichalcogenides were within 0.15 eV of the usual values on a substrate, so that with the narrow gaps their affinities came out 0.4 to 0.6 eV too large, while wide-gap BN's ionisation energy was 1.5 eV too small. Those tests were all without HSE06."}, "notes": ["X lies along the layer's a, and Y along its b.", "The layer's values leave out spin–orbit coupling.", "The shortest contact between the crystal's layers is Se–S.", "The layer was relaxed with about 14 Å of vacuum between its images, keeping its symmetry, and wasn't tested for distortions or unstable vibrations. Its cell is converged to about 0.3% by its stress, with any steps made between relaxations in fixed cells.", "The space group and the ground state are the bulk crystal's, as are the sizes of the errors in the later notes, though their warnings about the method hold for the layer too.", "The remaining notes are on the crystal's structure and ground state.", "The gap in r²SCAN+rVV10 is typically 20 to 30% too narrow, by our tests."], "caution": "Some of these results are doubtful; see the notes after them.", "structure": {"free_layer": {"layer_group_in_its_standard_setting": "pm2_1n", "cell": {"a": 3.836, "b": 6.201, "gamma": 90.0}, "columns": ["element", "x", "y", "height_Å"], "atoms": [["In", 0.5, 0.5285, -1.605], ["In", 0.0, 0.0285, 1.605], ["Al", 0.0, 0.9713, -2.577], ["Al", 0.5, 0.4713, 2.577], ["Se", 0.5, 0.8231, -3.694], ["Se", 0.0, 0.3231, 3.694], ["S", 0.0, 0.3281, -2.74], ["S", 0.0, 0.7889, -0.583], ["S", 0.5, 0.2889, 0.583], ["S", 0.5, 0.8281, 2.74]], "relaxed_in": "r²SCAN+rVV10"}, "bulk_crystal": {"cell": {"a": 3.845, "b": 19.583, "c": 6.201}, "sites": [["In", "4a", 0, 0.1683, 0], ["Al", "4a", 0, 0.3818, 0.0573], ["Se", "4a", 0, 0.0615, 0.7065], ["S", "4a", 0, 0.2799, 0.2392], ["S", "4a", 0, 0.3895, 0.7003]], "relaxed_in": "r²SCAN+rVV10", "starting_structure": "a calculated one, made by putting other elements into a structure from the Materials Project or the Crystallography Open Database and relaxing it with the learned potential PET-OMat"}}, "values": {"exfoliation_energy_meV_per_Å2": 16.4, "exfoliation_energy_meV_per_atom": 39, "layer_band_gap_eV": 2.58, "layer_gap_is_direct": null, "layer_least_direct_gap_eV": 2.67, "layer_least_direct_gap_at": "a point 0.1 of the way from Γ to X", "layer_band_gap_hse06_eV": 3.05, "layer_ionisation_energy_eV": 7.04, "layer_electron_affinity_eV": 4.46, "layer_magnetic_order": "none", "layer_thickness_between_outermost_nuclei_Å": 7.39, "layer_strain_when_freed_percent": {"least": -0.2, "greatest": 0.0}, "layer_spacing_in_the_crystal_Å": 9.79, "shortest_contact_between_layers_Å": 3.88}, "ground_state": {"method": "r²SCAN+rVV10", "program": "dft", "energy_above_hull_meV_per_atom": 29, "magnetic_order": "none"}, "notes_on_the_results": {"notes": ["The layer's gap comes out indirect, with its valence top at a point 0.3 of the way from Γ to X and its conduction bottom at Γ, but by under 0.1 eV, too little for the method to settle.", "In HSE06, by the DFT code, at the same positions and without spin–orbit coupling, the layer's gap is 3.05 eV, direct or nearly so. The crystal's gap in HSE06 is 2.54 eV."]}, "run_times": {"this_property": ["r²SCAN+rVV10 single point, 8 runs (10 atoms): from 14 s to 21 s (both of those: 72 k-points) on 4 vCPUs (AMD EPYC), summing to 2.4 min.", "r²SCAN+rVV10 relaxation in a fixed cell, 4 runs (10 atoms, 24 k-points, cell with vacuum): from 24 s (4 steps) to 33 s (5 steps) on 4 vCPUs (AMD EPYC), summing to 2.0 min.", "r²SCAN+rVV10 single point with band energies, 3 runs (10 atoms, 24 k-points, cell with vacuum): from 15 s (bands at 54 k-points) to 17 s (bands at 28 k-points) on 16 vCPUs (AMD EPYC), summing to 48 s.", "HSE06 single point with band energies (10 atoms, 24 k-points, bands at 5 k-points, cell with vacuum): 36 s on 32 vCPUs (AMD EPYC).", "HSE06 single point with band energies (10 atoms, 48 k-points, bands at 4 k-points): 30 s on 16 vCPUs (AMD EPYC).", "Together these used 57 vCPU-minutes."]}}